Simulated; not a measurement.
{"formula": "LaMg4Ag", "space_group": "Pmma", "property": "relaxed structure and formation energy", "method": {"name": "r²SCAN", "program": "dft", "known_error": "On alloys and other crystals with few anions or none in our tests, it missed measured formation enthalpies by 0.05 eV per atom and volumes by 1.5% on average. Its competing phases and elements may have used any of our builds. Put on one zero, their energies agreed within 0.13 meV per atom in nine of ten, but about one magnetic run in fifty ended in another state."}, "notes": ["A learned potential took the relaxation's first steps, and DFT finished it. No distortion of lower symmetry was looked for, except any that an order of spins or orbitals brings, so the crystal may be unstable against one.", "The hull is built from a list of measured and predicted phases of these elements, in the same method. Most of those were relaxed by a learned potential and then loosely by DFT, which in a few left the potential's cell as it was.", "In our tests the cohesive energies of 22 transition metals missed by 0.4 eV per atom on average, and a compound carries its elements' errors in proportion.", "The states at the Fermi level are averaged over about 0.1 eV.", "A label such as Mg1 counts that element's sites, in the structure's order.", "The formation energy is relative to double hcp La, hcp Mg and fcc Ag."], "values": {"formation_energy_eV_per_atom": -0.165, "energy_above_hull_meV_per_atom": 18, "cohesive_energy_eV_per_atom": 2.44, "band_gap_eV": 0.0, "states_at_fermi_level_per_eV_per_atom": 0.56, "unenhanced_sommerfeld_coefficient_mJ_per_K2_per_mol_of_atoms": 1.32, "density_g_per_cm3": 3.84, "volume_Å3_per_atom": 24.78, "magnetic_order": "none", "dimensions_of_bonding": 3, "is_polar": false, "nearest_neighbours_Å": {"Mg–Ag": 2.68, "La–Ag": 3.17}, "neighbours": {"La": "1 Ag at 3.17 Å and 12 Mg at 3.45 to 3.74 Å", "Mg1": "2 Ag at 2.68 Å (180° apart), 8 Mg (4 at 3.12 and 4 at 3.26 Å) and 2 La at 3.74 Å [cuboctahedron]", "Mg2": "2 Ag at 2.95 Å, 8 Mg (4 at 3.12, 2 at 3.21 and 2 at 3.32 Å) and 2 La at 3.45 Å [distorted cuboctahedron]", "Mg3": "2 Ag at 2.86 Å (100° apart), 6 Mg at 3.21 to 3.32 Å and 4 La (2 at 3.54 and 2 at 3.65 Å)", "Ag": "8 Mg (2 at 2.68, 4 at 2.86 and 2 at 2.95 Å) and 1 La at 3.17 Å"}, "lowest_mixture_of_other_formulas": [{"formula": "LaMg4Ag2", "space_group": "P4_2/mnm", "share_of_atoms": 0.389, "formation_energy_eV_per_atom": -0.213, "structure_is_from": "Alexandria"}, {"formula": "LaMg3", "space_group": "Fm-3m", "share_of_atoms": 0.37, "formation_energy_eV_per_atom": -0.152, "structure_is_from": "the Materials Project"}, {"formula": "LaMg9Ag3", "space_group": "C2/m", "share_of_atoms": 0.241, "formation_energy_eV_per_atom": -0.167, "structure_is_from": "Alexandria"}], "energy_above_that_mixture_meV_per_atom": 14}, "structure": {"cell": {"a": 8.676, "b": 4.403, "c": 7.783}, "sites": [["La", "2e", 0.25, 0, 0.3908], ["Mg", "2a", 0, 0, 0], ["Mg", "2f", 0.25, 0.5, 0.0503], ["Mg", "4j", 0.0587, 0.5, 0.6979], ["Ag", "2e", 0.25, 0, 0.7978]], "relaxed_in": "r²SCAN", "before_relaxation": {"source": "a calculated one from the Alexandria database", "space_group": "Pmma", "cell": {"a": 8.721, "b": 4.429, "c": 7.747}, "sites": [["La", "2e", 0.25, 0, 0.3895], ["Mg", "2a", 0, 0, 0], ["Mg", "2f", 0.25, 0.5, 0.0525], ["Mg", "4j", 0.0572, 0.5, 0.696], ["Ag", "2e", 0.25, 0, 0.7964]]}}, "notes_on_the_results": {"notes": ["The crystal lies 18 meV per atom above another structure of this formula, one built by analogy with a form of LaMg₄Cu, in space group P-62m. That structure has a formation energy of −0.183 eV per atom and 24.5 Å³ per atom, and is listed with 18 atoms in its primitive cell. On its own mesh of k-points, that structure's gap is zero in r²SCAN.", "No lower state came from starting with parallel or opposed spins."]}, "run_times": {"relaxation_and_ground_state": ["The learned potential PET-MAD, first guess at the structure, which DFT may not use (12 atoms): 9 s on 4 vCPUs (Intel Xeon).", "r²SCAN single point, 8 runs (12 atoms): from 12 s (120 k-points, light settings) to 46 s (108 k-points, spin-polarised, light settings) on 4 vCPUs (Intel Xeon), summing to 3.5 min.", "r²SCAN single point, 5 runs: from 12 s (12 atoms, 320 k-points) to 34 s (24 atoms, 54 k-points, spin-polarised, light settings) on 16 vCPUs (Intel Xeon), summing to 2.1 min.", "r²SCAN relaxation, 2 runs (12 atoms, 5 steps): 17 s (144 k-points) and 27 s (320 k-points) on 16 vCPUs (Intel Xeon).", "r²SCAN single point with band energies (12 atoms, 160 k-points, bands at 158 k-points): 13 s on 16 vCPUs (Intel Xeon).", "Together these used 64 vCPU-minutes."]}}